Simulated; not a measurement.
{"formula": "Ca4Pd3Sb8", "space_group": "P-4m2", "property": "orbital make-up of the electronic states", "method": {"name": "r²SCAN+rVV10, with Löwdin's projections of the states", "program": "our DFT code", "known_error": "In our tests on 61 crystals, our DFT code and VASP agreed within 0.05 eV on a centre and 1 point on a share nine times in ten, but another choice of orbitals often changes a share by 10 to 60% of itself, and typically moves a centre by 0.1 eV, or by 0.3 for an early metal's d and 0.7 for a metal's p."}, "notes": ["Our DFT code projects the states on free atoms' orbitals, made orthogonal by Löwdin's method, and our own script averages over energy, so counts and shares are approximate.", "A shell's centre is the mean energy of the middle 80% of its filled states, over all its element's atoms, and its marks are the means around their 10% and 90% points. Its count includes its share of the bonds, so a formally empty shell has one too.", "Energies are from the Fermi level, and states are counted down to −12 eV, or −17 for Sb 5s and Sb 5p. A shell may have gaps between its marks, so its centre is a mean and needn't be a level. Weight in a distant band can pull a mark far out, and the centre too.", "Densities of states are of both spins, and are converged to about 5%, except beside narrow peaks and in dips. Those at the Fermi level are averaged over about 0.1 eV, so beside a steep edge they take in its tail.", "The rest of the states lies in shells that aren't named, such as most elements' outer s, or in no orbital, as between the atoms. Most metals' empty p shells aren't projected on, so their neighbours' counts and shares take in part of that weight.", "The empty d shell of Ca is projected on for the shares, and not for the counts.", "The d shell of Ca is wide enough to take in part of the neighbours' states, so its weight at the Fermi level can be too high.", "These states are calculated without spin–orbit coupling, which would split Sb 5p."], "structure": {"cell": {"a": 4.421, "c": 19.624}, "sites": [["Ca", "2g", 0, 0.5, 0.1258], ["Ca", "2g", 0, 0.5, 0.619], ["Pd", "1a", 0, 0, 0], ["Pd", "1b", 0.5, 0.5, 0], ["Pd", "1c", 0.5, 0.5, 0.5], ["Sb", "2e", 0, 0, 0.2514], ["Sb", "2f", 0.5, 0.5, 0.2528], ["Sb", "2g", 0, 0.5, 0.4334], ["Sb", "2g", 0, 0.5, 0.9241]], "relaxed_in": "r²SCAN+rVV10", "starting_structure": "a calculated one from the Alexandria database"}, "values": {"filled_shells": {"Pd 4d": {"electrons_per_atom": 9.4, "centre_eV": -3.55, "lower_mark_eV": -4.8, "upper_mark_eV": -1.8}, "Sb 5s": {"electrons_per_atom": 1.8, "centre_eV": -9.18, "lower_mark_eV": -10.8, "upper_mark_eV": -4.2}, "Sb 5p": {"electrons_per_atom": 3.7, "centre_eV": -2.57, "lower_mark_eV": -5.3, "upper_mark_eV": -0.5}}, "states_at_the_fermi_level_per_eV_per_atom": 0.51, "mean_states_per_eV_per_atom_in_ranges_from_the_fermi_level": {"−1.5 to 0 eV": 0.61, "−0.3 to 0 eV": 0.53, "0 to 0.3 eV": 0.48, "0 to 1.5 eV": 0.42}, "shares_at_the_fermi_level_percent": {"Sb 5p": 62, "Ca 3d": 18, "Pd 4d": 13, "Sb 5s": 3, "the rest": 5}, "states_at_the_fermi_level_per_eV_per_atom_of_its_element": {"Ca 3d": 0.35, "Pd 4d": 0.32, "Sb 5s": 0.027, "Sb 5p": 0.58}}, "ground_state": {"method": "r²SCAN+rVV10", "program": "our DFT code", "energy_above_hull_meV_per_atom": 78, "magnetic_order": "none"}, "notes_on_the_results": {"notes": ["Within 1.5 eV of the Fermi level the density of states, per eV and atom and averaged over about 0.1 eV, is highest (0.71) at −1.05 eV. Within 1.5 eV of the Fermi level it is lowest (0.26) at the upper end of that range."]}, "run_times": {"this_property": ["Our DFT code, r²SCAN+rVV10 single point with density of states, 2 runs (15 atoms, 192 k-points, 900-point k-mesh for the density of states): 2.2 min each on 16 vCPUs (Intel Xeon).", "Of these, the runs added for the analysis of the shells (methods run: r²SCAN+rVV10) used 35 vCPU-minutes.", "Of these, the runs added for the analysis of the Fermi level (methods run: r²SCAN+rVV10) used 35 vCPU-minutes.", "A calculation may also rest on runs that weren't added for it."]}}